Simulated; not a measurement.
{"formula": "TaNb4V", "space_group": "P4/mmm", "property": "electric field gradients and quadrupole couplings", "method": {"name": "r²SCAN", "program": "dft", "known_error": "In our tests on 74 crystals, none a known magnet or with a U, 83 quadrupole couplings lay typically 10% from the measured ones, but small ones can be far off, and in four salts with nearly degenerate d orbitals Fe's Mössbauer splittings were mostly 1.6 to 3 times too large."}, "notes": ["The gradients are for atoms at rest. Vzz is the tensor's principal value of largest size. A coupling is the size of eQVzz/h, for the isotope's tabulated quadrupole moment Q (Stone, IAEA, INDC(NDS)-0833, 2021). A site's number counts its element's sites in the structure's order.", "Spin–orbit coupling is left out, which can move the gradients at and beside Ta. In our tests it moved some heavy elements' by next to nothing, and Bi's in Bi₂Se₃ by over half.", "The gradients are those of the magnetic state, whose order, uneven filling of the orbitals or slight distortion can give a site a gradient or an asymmetry that the structure's symmetry forbids. Where it makes a site's atoms differ, the largest is given. An NQR line leaves out the hyperfine field of that order, which would split it.", "The remaining notes are on the crystal's structure and ground state.", "r²SCAN can give a metal moments that are too large, or that the real one lacks, and can choose the wrong order."], "caution": "Some of these results are doubtful; see the notes after them.", "structure": {"cell": {"a": 3.288, "c": 9.707}, "sites": [["Ta", "1a", 0, 0, 0], ["Nb", "2g", 0, 0, 0.339], ["Nb", "2h", 0.5, 0.5, 0.1715], ["V", "1d", 0.5, 0.5, 0.5]], "relaxed_in": "r²SCAN", "starting_structure": "a calculated one from the Alexandria database"}, "values": {"sites": {"Ta": {"Vzz_1e21_V_per_m2": 4.02, "asymmetry": 0.0, "isotope": "181Ta", "quadrupole_coupling_size_MHz": 308, "highest_NQR_line_MHz": 66.0}, "Nb1": {"Vzz_1e21_V_per_m2": 0.37, "asymmetry": 0.0, "Vzz_axis": "along c (towards a neighbouring Nb)", "isotope": "93Nb", "quadrupole_coupling_size_MHz": 2.84, "highest_NQR_line_MHz": 0.473}, "Nb2": {"Vzz_1e21_V_per_m2": -0.64, "asymmetry": 0.0, "Vzz_axis": "along c", "isotope": "93Nb", "quadrupole_coupling_size_MHz": 4.95, "highest_NQR_line_MHz": 0.825}, "V": {"Vzz_1e21_V_per_m2": -0.87, "asymmetry": 0.0, "isotope": "51V", "quadrupole_coupling_size_MHz": 1.09, "highest_NQR_line_MHz": 0.234}}}, "ground_state": {"method": "r²SCAN", "program": "dft", "energy_above_hull_meV_per_atom": 54, "magnetic_order": "antiferromagnetic"}, "notes_on_the_results": {"notes": ["At Nb1, a coarser mesh of k-points changes the gradient by 10%.", "At Nb2, a coarser mesh of k-points changes the gradient by 19%.", "By Löwdin's projections, Nb1's d orbitals hold 4.41 electrons, and dxy + dx²−y² − (dxz + dyz)/2 − dz² is +0.02, with z along the axis of Vzz; Nb2's d orbitals hold 4.41 electrons, and dxy + dx²−y² − (dxz + dyz)/2 − dz² is +0.01, with z along the axis of Vzz. These counts move charge from anions to cations, so they compare only between sites with like neighbours, and to about 0.03 electron. A positive imbalance makes Vzz more positive, but uneven p orbitals, which aren't counted, often outweigh it.", "At Ta and V, a coarser mesh of k-points may change the gradient by up to a quarter, or by 0.04 × 10²¹ V/m² where it is small."]}, "run_times": {"this_property": ["r²SCAN single point with electric field gradients, 2 runs (12 atoms, spin-polarised): 14 s (432 k-points) and 26 s (968 k-points) on 16 vCPUs (AMD EPYC).", "r²SCAN single point (12 atoms, 432 k-points, spin-polarised): 22 s on 16 vCPUs (AMD EPYC).", "Together these used 17 vCPU-minutes."]}}